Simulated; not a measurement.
{"formula": "Y6BiAs5", "space_group": "C2/m", "property": "band gap", "method": {"name": "HSE06, without phonons or spin–orbit coupling, but for the values that name the coupling", "program": "dft", "known_error": "In our tests HSE06 closed several narrow gaps, of up to 0.3 eV, and an optical one of 0.75 eV. A zero can also be false where the real crystal has a lower symmetry."}, "structure": {"cell": {"a": 7.216, "b": 12.487, "c": 7.207, "beta": 109.49}, "sites": [["Y", "4i", 0.2611, 0, 0.744], ["Y", "8j", 0.241, 0.3266, 0.7434], ["Bi", "2a", 0, 0, 0], ["As", "2d", 0, 0.5, 0.5], ["As", "4g", 0, 0.3332, 0], ["As", "4h", 0, 0.1636, 0.5]], "relaxed_in": "r²SCAN+rVV10", "starting_structure": "a calculated one from the Alexandria database"}, "values": {"band_gap_eV": 0.0, "band_gap_with_spin_orbit_eV": 0.0}, "ground_state": {"method": "r²SCAN+rVV10", "program": "dft", "energy_above_hull_meV_per_atom": 28, "band_gap_eV": 0.0, "band_gap_with_spin_orbit_eV": 0.0, "magnetic_order": "none"}, "notes_on_the_results": {"notes": ["When HSE06 is made self-consistent with spin–orbit coupling, there is still no gap."]}, "run_times": {"this_property": ["HSE06 single point with band energies (12 atoms, 60 k-points, bands at 5 k-points): 58 s on 16 vCPUs (Intel Xeon).", "r²SCAN+SOC single point with band energies (12 atoms, 96 k-points, with a search for the band edges over many further k-points): 60 s on 16 vCPUs (Intel Xeon).", "HSE06+SOC single point with band energies (12 atoms, 60 k-points, bands at 1 k-point): 10 min on 32 vCPUs (Intel Xeon).", "r²SCAN single point (12 atoms, 36 k-points): 14 s on 4 vCPUs (Intel Xeon).", "r²SCAN single point (12 atoms, 288 k-points): 20 s on 16 vCPUs (Intel Xeon).", "r²SCAN single point with band energies (12 atoms, 180 k-points, bands at 241 k-points): 33 s on 16 vCPUs (AMD EPYC).", "Together these used 6.2 vCPU-hours."]}}